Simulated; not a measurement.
{"formula": "C16H20Cl2N4O4", "space_group": "C2", "property": "spin–orbit splittings at the band edges", "method": {"name": "r²SCAN with spin–orbit coupling", "program": "dft", "known_error": "In our tests on 11 semiconductors with no atom heavier than tellurium, r²SCAN's split-off energies were typically 5% under the measured ones (in Carrier and Wei, arXiv:cond-mat/0403409), while its gaps are usually too narrow, and its spin splittings have had only one test against measurement (Sakano et al., arXiv:1205.3005)."}, "notes": ["The bands, and so the gap, were made self-consistent with spin–orbit coupling, with no atom moved.", "Coordinates of k are in the reciprocal axes of the conventional cell.", "The remaining notes are on the crystal's structure and ground state.", "In a crystal of molecules, the gap in r²SCAN+rVV10 was typically 35 to 45% narrower than by G₀W₀ in our tests."], "values": {"r²SCAN_gap_without_the_coupling_eV": 3.75, "r²SCAN_gap_with_the_coupling_eV": 3.75, "valence_top_at": "zone-boundary point k = (0.5, 0.5, 0)", "conduction_bottom_at": "zone-boundary point k = (0, 0, 0.5)", "valence_spin_splitting_meV": 0, "valence_spin_splitting_coefficient_α_eV_Å": "under 0.05", "conduction_spin_splitting_meV": 0, "conduction_spin_splitting_coefficient_α_eV_Å": "under 0.05"}, "structure": {"cell": {"a": 12.986, "b": 7.414, "c": 9.433, "beta": 104.64}, "sites": [["C", "4c", 0.0607, 0, 0.0337], ["C", "4c", 0.0838, 0.9925, 0.1976], ["C", "4c", 0.1194, 0.8756, 0.4199], ["C", "4c", 0.1197, 0.064, 0.433], ["C", "4c", 0.1405, 0.7627, 0.5413], ["C", "4c", 0.1417, 0.1469, 0.5697], ["C", "4c", 0.163, 0.8453, 0.6772], ["C", "4c", 0.1637, 0.034, 0.6909], ["H", "4c", -0.0023, 0.4782, 0.145], ["H", "4c", 0.0952, 0.1245, 0.0017], ["H", "4c", 0.0899, 0.7106, 0.2262], ["H", "4c", 0.0933, 0.2655, 0.2594], ["H", "4c", 0.1064, 0.476, 0.0985], ["H", "4c", 0.1395, 0.6174, 0.5295], ["H", "4c", 0.142, 0.2921, 0.5828], ["H", "4c", 0.178, 0.8514, 0.0096], ["H", "4c", 0.1791, 0.762, 0.7746], ["H", "4c", 0.182, 0.0944, 0.799], ["O", "4c", 0.0757, 0.4815, 0.1839], ["O", "4c", 0.0999, 0.8436, 0.9826], ["N", "4c", 0.097, 0.8383, 0.2722], ["N", "4c", 0.097, 0.131, 0.2912], ["Cl", "4c", 0.1655, 0.4308, 0.911]], "relaxed_in": "r²SCAN+rVV10", "starting_structure": "a measured one from the Crystallography Open Database"}, "ground_state": {"method": "r²SCAN+rVV10", "program": "dft", "energy_above_hull_meV_per_atom": 168, "magnetic_order": "none"}, "notes_on_the_results": {"notes": ["Without the coupling, neither edge is a threefold level that lies clear of the other bands, so no split-off energy is given.", "Spins at the valence edge: the band's two branches lie within 1 meV of each other. Near the zone-boundary point k = (0.5, 0.5, 0) they have no splitting that is linear in k, or one with a coefficient under 0.05 eV Å. The fit gives about 0.007, which is too small to be resolved here.", "Spins at the conduction edge: the band's two branches lie within 1 meV of each other. Near the zone-boundary point k = (0, 0, 0.5) they have no splitting that is linear in k, or one with a coefficient under 0.05 eV Å."]}, "run_times": {"this_property": ["r²SCAN single point, 2 runs (46 atoms): 9 s (3×3×3 k-mesh) and 12 s (100 k-points) on 16 vCPUs (AMD EPYC).", "r²SCAN single point with band energies, 2 runs (46 atoms, 3×3×3 k-mesh): 25 s (bands at 57 k-points) and 26 s (bands at 77 k-points) on 16 vCPUs.", "r²SCAN+SOC single point with band energies (46 atoms, 3×3×3 k-mesh, with a search for the band edges over many further k-points): 71 s on 16 vCPUs (AMD EPYC).", "Together these used 38 vCPU-minutes."]}}